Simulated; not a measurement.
{"fragment": "H2O", "formula": "H2O", "covered_by": "O*, 12 in the cell, or 10.4 a nm²", "face": "NiSi₂(111)", "about": "Part of a network of reactions for the thermal atomic layer deposition of NiSi2 on itself. The slab was cut from the crystal at rev-vdW-DF2's lattice (a = 5.437 Å), and is 10.9 Å thick, with its lowest 50% of atoms held and Si outermost. In rev-vdW-DF2 it had the lowest surface energy of 18 endings of 9 low-index faces that aren't polar, each in its smallest cell, at chemical potentials midway between those of the film's equilibria with its two neighbouring solids. In rev-vdW-DF2's tests of this slab with Cl, CO and an adatom, a finer k-mesh than the energies' moved an energy of adsorption by up to 0.02 eV (2.5%), a wider cell (where the site was the same) by 0.009 eV (1.1%), and more held layers by 0.01 eV (1.2%), where the percentages are of those energies' mean size.", "method": "Plane-wave PAW DFT in our DFT code. rev-vdW-DF2 made the structures and vibrations, from starts that learned potentials proposed, and r²SCAN+rVV10, optB88-vdW and RPBE are single points on those structures. optB88-vdW is close kin to rev-vdW-DF2, so their agreement shows little. RPBE has no dispersion, so it binds large fragments too weakly, to the slab and to each other. A star marks what is adsorbed. Energies are electronic, with no zero-point energy unless they say so. PET-MAD ran with D3 dispersion. The layer's copies are spectators, and whatever the equation names is added to them. Every structure has that same count, which stay whole on the slab but are arranged anew, and its energy is taken against the layer alone, as its own search arranged it, which needn't be the lowest way. What is added can squeeze the spectators into the rest of a small cell, which can cost more than on a wide face at this coverage. Only a metal atom that is added, bare or in a complex, may bond to spectators, and not if one of its ligands is their like. Any other bond to one counts as another species, and so as another step. Whether such a layer would form, or last at a process's temperature, isn't tested here.", "the_layer_alone_in_rev-vdW-DF2": {"copies_by_their_bonds": {"O to 2 Si": 5, "O to 1 Ni and 1 Si": 5, "O to 1 Ni and 2 Si": 2}, "copies_under_a_slab_atom": 1, "it_rebuilds_the_face": "It moves atoms of the slab by up to about 1.6 Å."}, "known_errors": ["Against 9 binding energies of H, O and small molecules on Ru, Rh and Ir, derived from measurements, the mean absolute error was 0.33 eV (29% of the mean size) in rev-vdW-DF2, 0.49 (43%) in r²SCAN+rVV10, 0.33 (29%) in optB88-vdW and 0.29 (25%) in RPBE. In rev-vdW-DF2, all of them were too strong. RPBE's error is mostly that of NH₃ and two alkanes, which it binds too weakly or not at all. In rev-vdW-DF2, 7 differences between them of over 0.2 eV (0.61 on average) were 25% off, and 100% had the right sign. So rev-vdW-DF2 missed our pass mark (0.2 eV and 25%, with differences under 50% off and 85% right in sign). Trends between faces are barely tested. No measured case had a halogen, a precursor or a large ligand, or was on Mo or a compound.", "That check is of clean faces. Among spectators only two values were checked, water's binding among O on Ru and CO's barrier to burning among O on Rh (with 0.44 of a layer, against the measured 0.5), and the mean absolute error was 0.18 eV (20% of the mean size) in rev-vdW-DF2, 0.33 (37%) in r²SCAN+rVV10, 0.18 (21%) in optB88-vdW and 0.27 (30%) in RPBE. These are too few for a pass.", "A lower arrangement may exist. A fragment that is no step's reactant has seldom had such a start.", "Of 161 random states and tops on covered faces, a search twice as long from another seed found one lower by over 0.1 eV for 29 (18%), by 1.12 eV at most, and only a higher one for 25. It found one for 1 of the 2 that had none.", "In 14 random cases with no spin in the narrower cells, VASP's r²SCAN+rVV10 gave the saddles' heights over their two ends within 0.008 eV of this program's on average (1.0% of their mean size), and 0.04 eV at worst."], "outcome": "The learned potential PET-MAD found no minimum in which it and the layer both stay whole, with no bond between them that would count here as another species. So DFT didn't run it, which doesn't show that it can't bind.", "its_starts": "one of the slab's atoms left its site (91 starts); it bonded to a spectator (30 starts)", "run_times": ["a search for a fragment's layers with the learned potential PET-MAD (126 atoms): 10,019 s on 16 vCPUs (AMD EPYC).", "anneals by molecular dynamics, and relaxations with a learned potential, and not DFT (120 atoms): 49 s on one shared H100.", "relaxations with a learned potential, and not DFT (120 atoms): 3 s on one shared H100.", "rev-vdW-DF2 relaxation of a slab in our DFT code, 2 runs (120 atoms): 119 to 208 s each on 16 vCPUs (AMD EPYC).", "rev-vdW-DF2 single point on a slab in our DFT code, with a search for lower electronic states (120 atoms): 464 s on 16 vCPUs (AMD EPYC).", "a search for a fragment's poses with the learned potential PET-MAD (111 atoms): 427 s on 16 vCPUs (AMD EPYC).", "a search for a fragment's poses among spectators with the learned potential PET-MAD (123 atoms): 1,718 s on 16 vCPUs (AMD EPYC)."]}